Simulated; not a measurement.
{"formula": "La4PdGe2", "space_group": "I-42d", "property": "electric field gradients and quadrupole couplings", "method": {"name": "r²SCAN", "program": "our DFT code", "known_error": "In our tests on 74 crystals, 83 quadrupole couplings of various elements lay typically 10% from the measured ones, and within 25% four times in five, though small ones can be far off."}, "notes": ["The gradients are for atoms at rest. Vzz is the tensor's principal value of largest size. A coupling is the size of eQVzz/h, for the isotope's tabulated quadrupole moment Q (Stone, IAEA, INDC(NDS)-0833, 2021).", "The gradient at Pd is what is left of large parts that cancel. In our repeats of gradients over 0.3 × 10²¹ V/m² that passed our other checks, our DFT code's and VASP's sizes differed by over a quarter at 3 of 36 sites of Pd and 12 of 55 of Pt."], "caution": "Some of these results are doubtful; see the notes after them.", "values": {"sites": {"La": {"Vzz_1e21_V_per_m2": -7.46, "asymmetry": 0.36, "Vzz_axis": "at 80° to its shortest bond (to Pd)", "isotope": "139La", "quadrupole_coupling_size_MHz": 37.2, "highest_NQR_line_MHz": 7.86}, "Pd": {"Vzz_1e21_V_per_m2": -19.7, "asymmetry": 0.0, "isotope": "105Pd", "quadrupole_coupling_size_MHz": 315, "highest_NQR_line_MHz": 94.4}, "Ge": {"Vzz_1e21_V_per_m2": -3.44, "asymmetry": 0.74, "isotope": "73Ge", "quadrupole_coupling_size_MHz": 16.3, "highest_NQR_line_MHz": 2.59}}}, "structure": {"cell": {"a": 9.144, "c": 9.699}, "sites": [["La", "16e", 0.0693, 0.1913, 0.3153], ["Pd", "4a", 0, 0, 0], ["Ge", "8d", 0.3813, 0.25, 0.125]], "relaxed_in": "r²SCAN", "starting_structure": "a calculated one from the Alexandria database"}, "ground_state": {"method": "r²SCAN", "program": "our DFT code", "energy_above_hull_meV_per_atom": 56, "magnetic_order": "none"}, "notes_on_the_results": {"notes": ["At Pd and Ge, a coarser mesh of k-points may change the gradient by up to a quarter, or by 0.04 × 10²¹ V/m² where it is small."]}, "run_times": {"this_property": ["Our DFT code, r²SCAN single point with electric field gradients (14 atoms, 8×8×8 k-mesh): 22 s on 16 vCPUs (AMD EPYC).", "Our DFT code, r²SCAN single point with electric field gradients (14 atoms, 6×6×6 k-mesh): 36 s on 4 vCPUs (AMD EPYC).", "Together these used 8.3 vCPU-minutes."]}}